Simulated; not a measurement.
{"formula": "AcSnSbO6", "space_group": "P-31c", "property": "band gap", "method": {"name": "HSE06, without phonons or spin–orbit coupling, but for the values that name the coupling", "program": "dft", "known_error": "In our tests on crystals other than halides to which it gave 4 to 6 eV, HSE06 missed 14 measured band gaps by 0.4 eV on average, nearly always too narrow, and 28 edges of absorption by as much, either way."}, "notes": ["HSE06's band edges were sought on its k-mesh, at points where the ground state's bands lie at or near their edges, and where its own levels pointed to a narrower gap. So a place that symmetry doesn't fix is usually taken from those bands, and is only rough.", "The change that spin–orbit coupling makes to the gap is from HSE06 made self-consistent with it.", "Coordinates of k are in the reciprocal axes of the conventional cell."], "structure": {"cell": {"a": 5.369, "c": 10.786}, "sites": [["Ac", "2b", 0, 0, 0], ["Sn", "2c", "1/3", "2/3", 0.25], ["Sb", "2d", "2/3", "1/3", 0.25], ["O", "12i", 0.0105, 0.3793, 0.6457]], "relaxed_in": "r²SCAN", "starting_structure": "a calculated one from the Alexandria database"}, "values": {"band_gap_eV": 4.77, "gap_type": "indirect", "valence_top_at": "near k = (0.14, 0.14, 0.25)", "conduction_bottom_at": "Γ", "least_direct_gap_eV": 4.85, "least_direct_gap_at": "Γ", "band_gap_with_spin_orbit_eV": 4.73, "gap_type_with_spin_orbit": "direct, or nearly so", "least_direct_gap_with_spin_orbit_eV": 4.73}, "ground_state": {"method": "r²SCAN", "program": "dft", "energy_above_hull_meV_per_atom": 0, "band_gap_eV": 3.76, "band_gap_with_spin_orbit_eV": 3.73, "magnetic_order": "none"}, "run_times": {"this_property": ["HSE06 single point with band energies (18 atoms, 32 k-points, bands at 1 k-point): 12 s on 32 vCPUs (AMD EPYC).", "HSE06 single point with band energies (18 atoms, 18 k-points, bands at 1 k-point): 17 s on 16 vCPUs (Intel Xeon).", "HSE06+SOC single point with band energies (18 atoms, 18 k-points, bands at 1 k-point): 3.6 min on 32 vCPUs (AMD EPYC).", "Together these used 2.1 vCPU-hours."]}}